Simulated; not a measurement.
{"formula": "Al2SbAs", "space_group": "I-42d", "property": "effective masses", "method": {"name": "r²SCAN+rVV10 without spin–orbit coupling or phonons, as the bare bands' conductivity masses, averaged over each edge's carriers at 300 K", "program": "The DFT code and BoltzTraP2 26.3.1", "known_error": "In our tests against HSE06 with spin–orbit coupling, r²SCAN's mean masses were 8% off for the electrons of 12 semiconductors and 13% off for the holes of nine, which were mostly too light."}, "notes": ["A carrier's mass is the harmonic mean over directions.", "The distance to the next band is the least at one k-point, among the states within 0.1 eV of the edge.", "Spin–orbit coupling on its heavy atoms can change the masses markedly.", "The remaining notes are on the crystal's structure and ground state.", "The gap in r²SCAN+rVV10 is typically 20 to 30% too narrow, by our tests.", "With spin–orbit coupling a gap in r²SCAN+rVV10 is usually too narrow, so it needn't be nearer the real one than the gap without."], "values": {"electron_mass_mₑ": 0.35, "electron_masses_by_direction_mₑ": {"in the ab plane": 0.34, "along c": 0.4}, "electron_density_of_states_mass_mₑ": 0.8, "effective_density_of_conduction_states_at_300_K_per_cm3": 1.8e+19, "conduction_bottom_at": "Γ", "distance_to_the_next_conduction_band_eV": 0.0, "hole_mass_mₑ": 0.49, "hole_masses_by_direction_mₑ": {"in the ab plane": 0.5, "along c": 0.46}, "hole_density_of_states_mass_mₑ": 0.87, "effective_density_of_valence_states_at_300_K_per_cm3": 2e+19, "valence_top_at": "Γ", "distance_to_the_next_valence_band_eV": 0.0}, "structure": {"cell": {"a": 5.915, "c": 11.782}, "sites": [["Al", "8d", 0.2764, 0.25, 0.125], ["Sb", "4a", 0, 0, 0], ["As", "4b", 0, 0, 0.5]], "relaxed_in": "r²SCAN+rVV10", "starting_structure": "a calculated one from the Alexandria database"}, "ground_state": {"method": "r²SCAN+rVV10", "program": "dft", "energy_above_hull_meV_per_atom": 19, "magnetic_order": "none"}, "run_times": {"this_property": ["r²SCAN+rVV10 single point with band energies (8 atoms, 75 k-points, bands at 30 k-points): 14 s on 4 vCPUs (AMD EPYC).", "r²SCAN+rVV10 single point with band energies, 5 runs (8 atoms, 75 k-points): from 9 s (bands at 147 k-points) to 35 s (bands at 320 k-points) on 16 vCPUs, summing to 88 s.", "BoltzTraP2, band interpolation and Boltzmann transport (8 atoms, 5 bands, 655 irreducible k-points): 16 s on 4 vCPUs (AMD EPYC).", "Together these used 25 vCPU-minutes."]}}